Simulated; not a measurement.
{"formula": "PrOBr", "space_group": "P4/nmm", "property": "point defect", "of": {"defect": "Zr on Pr's site"}, "method": {"name": "HSE06 supercell at one k-point, with the atoms held where r²SCAN+rVV10 left them after a search in PBEsol, and corrected for its size", "program": "VASP 6.6.1, with our DFT code for the band gap and the permittivities, and pydefect 0.10.1 for the correction"}, "notes": ["Charges from +1 to −1 were calculated, in a supercell of 48 atoms whose images lie 11.0 Å apart. There, at one mean-value k-point, away from Γ, VASP relaxed ten defect structures with PBEsol, and then, with r²SCAN+rVV10, the best at each charge that the defect held. A relaxation stops, often at its first step in the second functional, once it is predicted to gain under 4 meV more in the first or 8 meV in the second, and that gain is counted. One that runs out of steps may have up to 50 meV left. The size correction (after Kumagai and Oba) uses a static permittivity of 10.6 to 13.8 by axis.", "Where Zr has a partly filled d or f shell, its levels are less sure, since its structures and spins come from semilocal functionals, and a hybrid too can misplace such a shell.", "Only the nearest neighbours are listed, so longer bonds may be left out.", "The remaining notes are on the crystal's structure and ground state.", "Pr is calculated as trivalent, with its 4f electrons held in the core, so their moment and levels are left out. Its PAW file is pslibrary's, regenerated with an added f projector that was set by agreement with VASP.", "Pr's filled 4f level can really lie above the anions' bands, and narrow the gap greatly.", "The gap in r²SCAN+rVV10 is usually too narrow, unless a real 4f level lies inside it."], "caution": "Some of these results are doubtful; see the notes after them.", "structure": {"origin_choice": 2, "cell": {"a": 4.107, "c": 7.364}, "sites": [["Pr", "2c", 0.25, 0.25, 0.1613], ["O", "2a", 0.75, 0.25, 0], ["Br", "2c", 0.25, 0.25, 0.636]], "relaxed_in": "r²SCAN+rVV10", "starting_structure": "a measured one from the Crystallography Open Database"}, "values": {"host_band_gap_eV": 5.53, "stable_charges": [1, 0, -1], "transition_levels": [{"charges": "+1/0", "above_valence_band_eV": 4.04, "below_conduction_band_eV": 1.49}, {"charges": "0/-1", "above_valence_band_eV": 5.46, "below_conduction_band_eV": 0.07}]}, "ground_state": {"method": "r²SCAN+rVV10", "program": "our DFT code", "energy_above_hull_meV_per_atom": 0, "magnetic_order_without_4f_moments": "none"}, "notes_on_the_results": {"notes": ["VASP then ran HSE06 on three of the defect's structures and on the perfect cell, with the atoms held. Those are the states that were stable in r²SCAN or might become so, with any other spin that lay lowest in PBEsol but that neither of the two could hold, and the hybrid hasn't tested any other charge. The valence-band top is the perfect cell's highest level, moved by r²SCAN's step from its k-point to the true top, and the gap of 5.5 eV is HSE06's by our DFT code. The 4f electrons of Pr are held in the core, so any band edge, level or trapping that they would bring is left out.", "As the Fermi level rises through the gap, the defect's charge goes from +1 to 0, then −1. (+1/0) lies 4.04 eV above the valence-band top and 1.49 eV below the conduction-band bottom. (0/−1) lies 5.46 eV above the valence-band top and 0.07 eV below the conduction-band bottom.", "Counting from the valence-band top, the study from r²SCAN+rVV10's energies, in the same gap, has (+1/0) at 4.04 eV.", "At a charge of +1, it has 4 O at 2.07 Å and 4 Br at 3.32 to 3.35 Å, where Pr had 4 O at 2.37 Å and 4 Br at 3.27 Å, and lies 0.4 Å off the site. At a charge of 0, with one unpaired electron and 89% of the atoms' spin on one Zr, it has 4 O at 2.11 Å, where Pr had 4 O at 2.37 Å and 4 Br at 3.27 Å (of which 4 Br are now 3.50 Å away), and lies 0.5 Å off the site. At a charge of −1, it has 4 O at 2.11 Å, where Pr had 4 O at 2.37 Å and 4 Br at 3.27 Å (of which 4 Br are now 3.64 Å away), and lies 0.6 Å off the site.", "The level (0/−1) lies so near the conduction-band bottom that the charge −1 may not be stable. HSE06 often makes so wide a gap too narrow, by a few tenths of an eV or, in the widest, by over 2 eV, so levels may lie further from one edge or both than is given, and one just inside the true gap may be missed."], "on_the_method": {"known_error": "Twenty donors' levels were 0.13 eV from measured ones on average, but the eight deeper than 0.1 eV were 0.3 off and the worst 1.2."}}, "run_times": {"this_property": ["Our DFT code, r²SCAN single point, 2 runs (6 atoms): 6 s (64 k-points) and 9 s (294 k-points) on 4 vCPUs (AMD EPYC).", "Our DFT code, r²SCAN single point with band energies, 3 runs (6 atoms): from 5 s (144 k-points, bands at 4 k-points) to 8 s (64 k-points, bands at 66 k-points) on 4 vCPUs (AMD EPYC), summing to 20 s.", "Our DFT code, HSE06 single point with band energies (6 atoms, 75 k-points, bands at 3 k-points): 34 s on 16 vCPUs (AMD EPYC).", "Our DFT code, r²SCAN DFPT Γ-point phonons, permittivity and Born charges with their ground state (6 atoms, 64 k-points, 64-point k-mesh for the field's response in a reduced basis, 288-point k-mesh for the sum of the electric susceptibility): 91 s on 4 vCPUs (AMD EPYC).", "pydefect, finite-size charge corrections, 11 runs: 2 to 3 s each on 4 vCPUs (AMD EPYC), summing to 30 s.", "Its runs, timed or not, include those on the perfect crystal, and the semilocal search for the defect's structures."]}}